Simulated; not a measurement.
{"material": "amorphous SiO₂/largely crystalline HfO₂ with an oxide layer of 75% Mg and 25% Sr", "family": "dipole layers between amorphous silica and largely crystalline hafnia", "design": {"dopant": "Sr", "codopant": "Mg", "share": 75}, "added_cations_1e14_per_cm2": {"Mg": 5.44, "Sr": 1.81}, "method": "Learned potentials made this structure. NEP89 quenched the two films, and PET-MAD relaxed them, and then, with every mass set to 25 u, melted the middle of the stack at 5000 K, held it at 3200 K for 4.5 ps, cooled it to 1400 K in 9 ps and then to 100 K, and relaxed it. r²SCAN at 500 eV (PAW, Γ point, dipole correction) then relaxed it for up to 12 steps, towards 0.12 eV/Å. Atoms tagged 0 stayed where the potentials put them, and those tagged 2 moved as one body. The undoped stacks' and crystalline oxides' values were calculated beforehand in the DFT code, with the same PAW files. A threshold shift is the vacuum step of a blank, which is the same stack with a layer of HfO₂, less this stack's.", "check_against_measurements": "This method missed its check: for six elements, differences between mean shifts were 0.32 V off, where 0.25 was allowed and predicting no change gives 0.44. That supports a large change's direction, and not its size. The other quantities are unchecked. Measured with Sr alone, in other stacks: the most negative of five caps of unknown dose (Kirsch et al., Applied Physics Letters, 2008), whose shifts were 0.25 to 0.6 V in size (Sivasubramani et al., VLSI Symposium 2007).", "limits": "There is no silicon channel, gate metal or fixed charge, and the layer was put at the interface by hand. The potentials have no explicit long-range electrostatics. PET-MAD's energies favour large dipoles more than r²SCAN's do, so it probably exaggerates differences between layers. The slab's free faces can set its gap. The melt's height is fixed by an assumed volume for each oxide, which the added thickness mostly repeats.", "note": "This is one small glass. Its step scatters from glass to glass by 0.6 to 1.2 V, depending on the layer, so only the mean of many is a prediction. A state's shares are as the DFT code divides it among the atoms, and another division would give other shares.", "zero_of_the_shifts": "The blank only adds HfO₂ to HfO₂, which should shift nothing, yet its vacuum step lies 0.26 ± 0.05 V from that of the stack with no layer, for an unknown cause. So the zero of these shifts is unsure by about that much, and those from the blank were mostly more negative than the measured ones.", "threshold_shift_of_all_cells_V": {"mean": -0.595, "standard_error": 0.08, "cells": 128, "mean_from_the_stack_with_no_layer": -0.33}, "r2SCAN": {"vacuum_step_hafnia_less_silica_eV": -1.284, "slab_gap_eV": 4.052, "highest_filled_state_shares": {"O": 0.93, "Si": 0.01, "Hf": 0.0, "Mg": 0.03, "Sr": 0.03}, "lowest_empty_state_shares": {"O": 0.4, "Si": 0.0, "Hf": 0.6, "Mg": 0.0, "Sr": 0.0}, "threshold_shift_V": 0.017, "largest_force_left_eV_per_angstrom": 0.094, "dopants": {"Mg": {"effective_coordination_number": 3.83, "oxygen_bond_angstrom": 1.991, "share_of_its_oxygens_on_Si": 0.78, "share_of_its_oxygens_on_Hf": 0.28}, "Sr": {"effective_coordination_number": 5.07, "oxygen_bond_angstrom": 2.476, "share_of_its_oxygens_on_Si": 0.55, "share_of_its_oxygens_on_Hf": 0.55}}, "Si_O_Si_bridges": 40, "oxygens_on_one_Si": 16, "O_O_bonds": 0}, "structure_from_the_learned_potentials": {"cell_angstrom": [10.5, 10.5, 28.0], "elements": "O O Si O O O O O O Si Si O Si Si Si O O O Si O O O Si O O O Si Si O O Si O O O Si O Si O O Si O O O O O Si O Si O Si Si O O Si Si Si O O O O O Si O O O O Si Si O O O O Hf O O Hf Hf O O Hf O O O Hf O O O O O O O O O Hf O O O Hf Hf O O Hf O Hf O O Hf O Hf O Hf O O O Hf O Hf Hf O O O O O Hf Hf O Hf Hf Hf Hf O O O O O O Hf O O O O Hf O O O Mg O Mg O O Mg O Mg Sr O Mg O Mg Sr O", "tags": "0111101110000010111110111110000101101110001000100110001101101110110101012112212111112221121122221122211112222121211112222211211211111122112222221111111111111111", "positions_angstrom": [[4.499, 5.243, 7.916], [1.97, 2.846, 9.65], [6.891, 2.241, 13.792], [8.761, 9.3, 15.452], [3.92, 8.259, 12.05], [5.368, 9.921, 7.745], [6.505, 1.734, 12.288], [0.242, 0.568, 10.574], [9.518, 5.448, 12.329], [0.792, 3.009, 8.566], [7.914, 2.068, 6.292], [8.447, 5.785, 8.425], [2.76, 0.124, 5.551], [0.438, 2.083, 5.781], [7.655, 5.853, 9.872], [2.792, 8.955, 5.138], [1.57, 4.532, 11.703], [8.093, 7.221, 10.552], [0.619, 5.186, 12.916], [7.782, 4.495, 10.779], [1.54, 8.594, 10.742], [0.823, 3.657, 5.396], [3.144, 8.278, 10.616], [5.855, 1.191, 9.72], [10.02, 9.178, 12.37], [8.225, 0.867, 10.457], [2.62, 3.539, 10.972], [3.788, 9.513, 7.939], [1.086, 4.467, 7.847], [6.609, 2.054, 5.286], [2.963, 7.455, 5.969], [5.967, 6.127, 9.864], [4.731, 3.863, 5.661], [5.741, 2.312, 14.882], [4.42, 5.603, 9.505], [4.02, 1.155, 5.133], [3.827, 5.384, 15.615], [4.228, 0.331, 13.435], [6.307, 9.756, 11.438], [8.201, 5.135, 6.968], [9.337, 1.757, 5.538], [6.716, 5.608, 6.399], [9.456, 2.693, 11.846], [8.079, 3.522, 6.996], [2.84, 0.066, 7.17], [6.01, 0.874, 8.161], [3.944, 4.346, 10.418], [5.057, 2.26, 5.819], [9.622, 5.495, 6.198], [9.58, 1.709, 10.545], [6.709, 0.734, 11.026], [3.342, 8.028, 7.446], [1.396, 0.926, 5.091], [5.08, 5.308, 6.386], [2.882, 1.077, 13.018], [8.612, 4.063, 12.139], [7.493, 1.018, 7.482], [3.034, 2.326, 11.982], [2.629, 4.304, 15.48], [1.676, 6.366, 5.986], [3.445, 6.831, 9.902], [7.496, 10.317, 15.427], [9.887, 2.76, 9.342], [4.261, 6.503, 5.588], [3.646, 9.431, 9.562], [0.21, 4.063, 13.967], [0.707, 5.04, 6.335], [0.697, 9.78, 11.473], [0.707, 1.94, 7.363], [2.305, 1.548, 14.483], [5.08, 1.998, 7.432], [1.767, 10.485, 12.513], [9.146, 4.796, 21.37], [5.691, 10.353, 19.196], [7.577, 2.739, 17.231], [3.894, 2.209, 22.475], [7.394, 2.21, 22.477], [6.947, 7.706, 13.021], [5.643, 6.158, 22.85], [2.086, 9.093, 17.25], [2.181, 10.4, 19.1], [5.65, 7.675, 19.071], [9.107, 7.602, 19.023], [9.18, 9.042, 17.533], [0.39, 8.933, 21.094], [9.147, 3.354, 22.899], [3.894, 8.932, 21.091], [2.155, 5.15, 19.291], [5.338, 4.804, 15.768], [3.898, 6.21, 20.892], [7.672, 3.689, 13.451], [0.39, 5.184, 17.353], [7.388, 8.931, 21.092], [9.139, 10.045, 21.377], [7.392, 6.212, 20.892], [9.14, 0.91, 22.85], [2.12, 2.43, 18.985], [0.399, 6.568, 18.804], [5.642, 10.048, 21.38], [7.399, 3.682, 21.084], [2.143, 3.351, 22.893], [0.496, 1.222, 18.712], [3.48, 5.642, 17.232], [5.876, 3.816, 17.444], [5.756, 2.345, 18.993], [0.394, 6.212, 20.89], [5.647, 4.798, 21.368], [5.643, 0.913, 22.856], [0.391, 7.455, 22.48], [9.102, 10.328, 19.167], [3.893, 7.456, 22.48], [3.944, 8.154, 17.31], [9.138, 8.6, 22.904], [5.663, 5.094, 19.06], [9.255, 3.922, 17.628], [0.329, 7.937, 17.219], [7.364, 6.523, 18.776], [0.392, 2.209, 22.474], [2.142, 6.156, 22.846], [3.896, 3.68, 21.082], [2.142, 0.91, 22.847], [0.39, 0.961, 20.891], [3.97, 2.924, 17.358], [7.492, 1.322, 18.791], [7.389, 7.456, 22.481], [9.295, 2.385, 18.992], [2.158, 3.988, 17.619], [2.142, 10.043, 21.375], [5.605, 9.19, 17.56], [3.847, 6.723, 18.865], [2.096, 7.708, 18.966], [9.128, 5.069, 19.273], [4.048, 0.212, 17.091], [0.507, 2.728, 16.953], [3.9, 0.961, 20.893], [2.142, 8.599, 22.903], [3.921, 1.36, 18.766], [0.337, 10.456, 17.146], [7.39, 0.962, 20.894], [0.394, 3.681, 21.08], [5.639, 8.603, 22.909], [2.146, 4.795, 21.368], [9.143, 6.158, 22.848], [5.645, 3.356, 22.895], [1.146, 6.624, 13.311], [2.638, 7.717, 13.822], [7.634, 5.252, 17.184], [1.279, 3.05, 15.029], [7.305, 7.989, 17.246], [7.922, 1.047, 14.433], [5.437, 9.309, 13.182], [6.04, 9.609, 15.222], [6.298, 7.834, 11.178], [6.724, 6.661, 15.057], [2.112, 8.993, 15.298], [8.861, 7.6, 12.298], [4.001, 6.644, 14.674], [4.255, 1.13, 15.304], [0.259, 10.315, 14.538], [7.396, 0.12, 17.088]]}, "structure_after_r2SCAN": {"cell_angstrom": [10.5, 10.5, 28.0], "elements": "O O Si O O O O O O Si Si O Si Si Si O O O Si O O O Si O O O Si Si O O Si O O O Si O Si O O Si O O O O O Si O Si O Si Si O O Si Si Si O O O O O Si O O O O Si Si O O O O Hf O O Hf Hf O O Hf O O O Hf O O O O O O O O O Hf O O O Hf Hf O O Hf O Hf O O Hf O Hf O Hf O O O Hf O Hf Hf O O O O O Hf Hf O Hf Hf Hf Hf O O O O O O Hf O O O O Hf O O O Mg O Mg O O Mg O Mg Sr O Mg O Mg Sr O", "tags": "0111101110000010111110111110000101101110001000100110001101101110110101012112212111112221121122221122211112222121211112222211211211111122112222221111111111111111", "positions_angstrom": [[4.499, 5.243, 7.916], [1.98, 2.866, 9.649], [7.152, 2.295, 13.745], [9.16, 9.399, 15.352], [4.089, 8.266, 11.99], [5.368, 9.921, 7.745], [6.678, 1.804, 12.264], [0.379, 0.609, 10.533], [9.726, 5.491, 12.287], [0.792, 3.009, 8.566], [7.914, 2.068, 6.292], [8.447, 5.785, 8.425], [2.76, 0.124, 5.551], [0.438, 2.083, 5.781], [7.716, 5.869, 9.878], [2.792, 8.955, 5.138], [1.724, 4.501, 11.757], [8.166, 7.25, 10.519], [0.806, 5.262, 12.926], [7.92, 4.534, 10.796], [1.638, 8.583, 10.718], [0.823, 3.657, 5.396], [3.245, 8.282, 10.6], [5.944, 1.229, 9.72], [10.203, 9.269, 12.357], [8.346, 0.866, 10.479], [2.723, 3.532, 10.933], [3.788, 9.513, 7.939], [1.086, 4.467, 7.847], [6.609, 2.054, 5.286], [2.963, 7.455, 5.969], [6.035, 6.111, 9.876], [4.731, 3.863, 5.661], [6.05, 2.337, 14.883], [4.49, 5.61, 9.493], [4.02, 1.155, 5.133], [4.261, 5.443, 15.45], [4.483, 0.362, 13.368], [6.418, 9.793, 11.41], [8.201, 5.135, 6.968], [9.337, 1.757, 5.538], [6.716, 5.608, 6.399], [9.647, 2.734, 11.835], [8.079, 3.522, 6.996], [2.84, 0.066, 7.17], [6.01, 0.874, 8.161], [4.027, 4.346, 10.382], [5.057, 2.26, 5.819], [9.622, 5.495, 6.198], [9.688, 1.721, 10.547], [6.818, 0.773, 11.014], [3.342, 8.028, 7.446], [1.396, 0.926, 5.091], [5.08, 5.308, 6.386], [3.135, 1.086, 12.917], [8.809, 4.116, 12.11], [7.493, 1.018, 7.482], [3.254, 2.316, 11.872], [3.08, 4.336, 15.335], [1.676, 6.366, 5.986], [3.525, 6.844, 9.878], [7.888, 10.404, 15.327], [9.888, 2.773, 9.326], [4.261, 6.503, 5.588], [3.688, 9.463, 9.558], [0.402, 4.226, 14.073], [0.707, 5.04, 6.335], [0.868, 9.829, 11.423], [0.707, 1.94, 7.363], [2.559, 1.601, 14.368], [5.08, 1.998, 7.432], [2.015, 10.506, 12.401], [9.645, 4.982, 21.232], [6.161, 10.521, 19.068], [8.069, 2.861, 17.077], [4.393, 2.396, 22.337], [7.893, 2.396, 22.339], [7.16, 7.8, 12.975], [6.142, 6.345, 22.712], [2.589, 9.22, 17.144], [2.655, 10.551, 18.991], [6.129, 7.825, 18.96], [9.594, 7.756, 18.906], [9.656, 9.177, 17.43], [0.889, 9.119, 20.956], [9.646, 3.54, 22.761], [4.393, 9.118, 20.953], [2.663, 5.303, 19.151], [5.784, 4.897, 15.615], [4.397, 6.396, 20.754], [7.892, 3.755, 13.427], [0.88, 5.315, 17.223], [7.887, 9.117, 20.954], [9.638, 10.231, 21.239], [7.891, 6.398, 20.754], [9.638, 1.096, 22.711], [2.597, 2.576, 18.882], [0.889, 6.71, 18.657], [6.141, 10.235, 21.242], [7.898, 3.868, 20.945], [2.642, 3.538, 22.755], [0.972, 1.373, 18.578], [3.929, 5.749, 17.059], [6.359, 3.929, 17.292], [6.252, 2.506, 18.855], [0.893, 6.399, 20.752], [6.146, 4.984, 21.23], [6.142, 1.1, 22.718], [0.89, 7.642, 22.342], [9.588, 10.495, 19.034], [4.392, 7.642, 22.342], [4.444, 8.246, 17.154], [9.637, 8.786, 22.766], [6.133, 5.254, 18.9], [9.736, 4.059, 17.485], [0.798, 8.07, 17.089], [7.849, 6.664, 18.646], [0.891, 2.395, 22.336], [2.641, 6.343, 22.708], [4.395, 3.867, 20.944], [2.641, 1.096, 22.709], [0.889, 1.148, 20.752], [4.443, 3.054, 17.259], [7.978, 1.479, 18.651], [7.888, 7.642, 22.343], [9.774, 2.551, 18.867], [2.633, 4.103, 17.498], [2.641, 10.23, 21.237], [6.073, 9.313, 17.461], [4.343, 6.83, 18.701], [2.595, 7.845, 18.813], [9.614, 5.23, 19.125], [4.439, 0.307, 16.993], [0.983, 2.836, 16.861], [4.399, 1.148, 20.754], [2.641, 8.785, 22.764], [4.399, 1.508, 18.646], [0.812, 10.578, 17.026], [7.889, 1.148, 20.755], [0.893, 3.868, 20.942], [6.138, 8.789, 22.771], [2.645, 4.982, 21.23], [9.642, 6.345, 22.71], [6.144, 3.542, 22.757], [1.372, 6.699, 13.258], [2.926, 7.725, 13.748], [8.102, 5.379, 17.049], [1.634, 3.168, 14.924], [7.781, 8.113, 17.144], [8.243, 1.128, 14.31], [5.686, 9.324, 13.212], [6.439, 9.673, 15.168], [6.381, 7.864, 11.172], [7.18, 6.753, 14.998], [2.562, 9.088, 15.191], [9.022, 7.718, 12.193], [4.372, 6.697, 14.497], [4.529, 1.198, 15.205], [0.651, 10.352, 14.479], [7.834, 0.244, 16.973]]}, "run_times": ["melt and quench of 2 cells with the learned potential PET-MAD, 64 runs (160 atoms): 2,382 to 5,599 s each on 4 vCPUs (AMD EPYC, Intel Xeon).", "r²SCAN relaxation, 128 runs (160 atoms): 110 to 929 s each on 16 vCPUs (AMD EPYC, Intel Xeon).", "HSE06 single point, 4 runs (160 atoms): 426 to 671 s each on 16 vCPUs (AMD EPYC)."]}